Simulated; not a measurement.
{"formula": "Ag2CdGeTe2Se2", "space_group": "C2", "property": "point defect", "of": {"defect": "interstitial H"}, "method": {"name": "HSE06 supercell at one k-point, with the atoms held where r²SCAN+rVV10 left them after a search in PBEsol, and corrected for its size", "program": "VASP 6.6.1, with our DFT code for the band gap and the permittivities, and pydefect 0.10.1 for the correction", "known_error": "Hydrogen's levels were 0.09 eV from measured ones on average in eight semiconductors."}, "notes": ["Charges from +1 to −1 were calculated, in a supercell of 48 atoms whose images lie 11.5 Å apart. There, at one mean-value k-point, away from Γ, VASP relaxed twelve defect structures with PBEsol, and then, with r²SCAN+rVV10, the best at each charge that the defect held. A relaxation stops, often at its first step in the second functional, once it is predicted to gain under 4 meV more in the first or 8 meV in the second, and that gain is counted. One that runs out of steps may have up to 50 meV left. The size correction (after Kumagai and Oba) uses a static permittivity of 11.1 to 12.1 by axis, from our DFT code's perturbation theory with r²SCAN. That functional gives this crystal a direct gap of only 0.35 eV, so the permittivity is a rough one, from a coarse k-mesh that avoids the points of high symmetry.", "Only its likeliest places were calculated, so a lower one may have been missed. Only the nearest neighbours are listed, so longer bonds may be left out.", "A shallow level's depth isn't the hybrid's own, since the model takes its mass and permittivity from the study in r²SCAN.", "The remaining notes are on the crystal's structure and ground state.", "The ground state's two gaps alone don't show whether spin–orbit coupling has inverted the bands.", "r²SCAN+rVV10 puts Cu's and Ag's filled d levels too high, so such a compound's gap is typically 0.6 to 1.1 eV too narrow, and can close.", "With spin–orbit coupling a gap in r²SCAN+rVV10 is usually too narrow, unless the bands are inverted, so it needn't be nearer the real one than the gap without."], "values": {"host_band_gap_eV": 0.8, "stable_charges": [1, 0], "transition_levels": [{"charges": "+1/0", "above_valence_band_eV": 0.79, "below_conduction_band_eV": 0.01, "kind": "shallow donor"}]}, "structure": {"cell": {"a": 13.625, "b": 6.096, "c": 6.067, "beta": 115.02}, "sites": [["Ag", "4c", 0.2481, 0, 0.2837], ["Cd", "2a", 0, 0.5347, 0], ["Ge", "2b", 0, 0.0522, 0.5], ["Te", "4c", 0.1307, 0.7986, 0.8459], ["Se", "4c", 0.114, 0.2608, 0.3693]], "relaxed_in": "r²SCAN+rVV10", "starting_structure": "a calculated one from the Open Quantum Materials Database"}, "ground_state": {"method": "r²SCAN+rVV10", "program": "our DFT code", "energy_above_hull_meV_per_atom": 34, "magnetic_order": "none"}, "notes_on_the_results": {"notes": ["VASP then ran HSE06 on three of the defect's structures and on the perfect cell, with the atoms held. Those are the states that were stable in r²SCAN or might become so, and the hybrid hasn't tested any other charge. The valence-band top is the perfect cell's highest level, moved by r²SCAN's step from its k-point to the true top, and the gap of 0.8 eV is HSE06's by our DFT code. These values leave out spin–orbit coupling, which narrows the ground state's gap by 0.11 eV.", "As the Fermi level rises through the gap, the defect's charge goes from +1 to 0. (+1/0) is shallow: no deeper state of its electron was found, and a hydrogen-like model with a calculated band mass of 0.11 free-electron masses binds it by roughly 0.011 eV. No negative state was found to be stable in the gap (though the crossing (+1/−1) lies only 0.02 eV inside the conduction band).", "Counting from the valence-band top, the study from r²SCAN+rVV10's energies, in the same gap, has (+1/−1) at 0.68 eV.", "At a charge of +1, it has 1 Se at 1.53 Å."]}, "run_times": {"this_property": ["Our DFT code, r²SCAN single point, 2 runs (8 atoms): 8 s (48 k-points) and 28 s (180 k-points) on 4 vCPUs (Intel Xeon 6975P-C).", "Our DFT code, r²SCAN single point with band energies, 2 runs (8 atoms, 96 k-points): 15 s (bands at 5 k-points) and 68 s (bands at 185 k-points) on 4 vCPUs (Intel Xeon 6975P-C).", "Our DFT code, HSE06 single point with band energies (8 atoms, 75 k-points, bands at 2 k-points): 2.5 min on 16 vCPUs (AMD EPYC).", "Our DFT code, HSE06 single point (8 atoms, 75 k-points): 2.0 min on 16 vCPUs (AMD EPYC).", "Our DFT code, r²SCAN single point with band energies (8 atoms, 75 k-points, bands at 4 k-points): 16 s on 4 vCPUs (AMD EPYC).", "Our DFT code, r²SCAN DFPT permittivity and Born charges with their ground state (8 atoms, 32 k-points): 2.2 min on 16 vCPUs (AMD EPYC).", "Our DFT code, r²SCAN DFPT Γ-point phonons with their ground state (8 atoms, 32 k-points): 26 s on 16 vCPUs (AMD EPYC).", "pydefect, finite-size charge corrections, 14 runs: 2 to 3 s each on 4 vCPUs, summing to 30 s.", "Its runs, timed or not, include those on the perfect crystal, and the semilocal search for the defect's structures."]}}